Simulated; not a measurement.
{"formula": "Sr2CoScPO3", "space_group": "P4/nmm", "property": "electric field gradients and quadrupole couplings", "method": {"name": "r²SCAN", "program": "dft", "known_error": "In our tests on 74 crystals, none a known magnet or with a U, 83 quadrupole couplings lay typically 10% from the measured ones, but small ones can be far off, and in four salts with nearly degenerate d orbitals Fe's Mössbauer splittings were mostly 1.6 to 3 times too large."}, "notes": ["The gradients are for atoms at rest. Vzz is the tensor's principal value of largest size. A coupling is the size of eQVzz/h, for the isotope's tabulated quadrupole moment Q (Stone, IAEA, INDC(NDS)-0833, 2021). A site's number counts its element's sites in the structure's order.", "The gradients are those of the magnetic state, whose order, uneven filling of the orbitals or slight distortion can give a site a gradient or an asymmetry that the structure's symmetry forbids. Where it makes a site's atoms differ, the largest is given. An NQR line leaves out the hyperfine field of that order, which would split it.", "The remaining notes are on the crystal's structure and ground state.", "Without a U, r²SCAN can turn an insulating oxide or halide with moments into a metal.", "r²SCAN can give a metal moments that are too large, or that the real one lacks, and can choose the wrong order."], "caution": "Some of these results are doubtful; see the notes after them.", "structure": {"origin_choice": 2, "cell": {"a": 4, "c": 15.38}, "sites": [["Sr", "2c", 0.25, 0.25, 0.1771], ["Sr", "2c", 0.25, 0.25, 0.4117], ["Co", "2a", 0.75, 0.25, 0], ["Sc", "2c", 0.25, 0.25, 0.698], ["P", "2c", 0.25, 0.25, 0.9337], ["O", "2c", 0.25, 0.25, 0.5688], ["O", "4f", 0.75, 0.25, 0.279]], "relaxed_in": "r²SCAN", "starting_structure": "a calculated one from the Open Quantum Materials Database"}, "values": {"sites": {"Sr1": {"Vzz_1e21_V_per_m2": -2.26, "asymmetry": 0.0, "isotope": "87Sr", "quadrupole_coupling_size_MHz": 16.7, "highest_NQR_line_MHz": 2.78}, "Sr2": {"Vzz_1e21_V_per_m2": -6.96, "asymmetry": 0.0, "isotope": "87Sr", "quadrupole_coupling_size_MHz": 51.3, "highest_NQR_line_MHz": 8.55}, "Co": {"Vzz_1e21_V_per_m2": -5.19, "asymmetry": 0.0, "isotope": "59Co", "quadrupole_coupling_size_MHz": 52.7, "highest_NQR_line_MHz": 11.3}, "Sc": {"Vzz_1e21_V_per_m2": 6.79, "asymmetry": 0.0, "Vzz_axis": "along c (towards a neighbouring O)", "isotope": "45Sc", "quadrupole_coupling_size_MHz": 36.1, "highest_NQR_line_MHz": 7.74}, "P": {"Vzz_1e21_V_per_m2": null}, "O1": {"Vzz_1e21_V_per_m2": -2.86, "asymmetry": 0.0, "isotope": "17O", "quadrupole_coupling_size_MHz": 1.77, "highest_NQR_line_MHz": 0.532}, "O2": {"Vzz_1e21_V_per_m2": 2.76, "asymmetry": 0.23, "isotope": "17O", "quadrupole_coupling_size_MHz": 1.71, "highest_NQR_line_MHz": 0.507}}}, "ground_state": {"method": "r²SCAN", "program": "dft", "energy_above_hull_meV_per_atom": 0, "magnetic_order": "ferromagnetic", "kind_of_order_is_decided_in_this_method": false}, "notes_on_the_results": {"notes": ["In 10²¹ V/m², Vzz comes out as −0.11 (asymmetry 0.00) at P. That isn't given as a value, since it changes much with the k-points.", "At Sr1, Sr2, Co, O1 and O2, a coarser mesh of k-points may change the gradient by up to a quarter, or by 0.04 × 10²¹ V/m² where it is small.", "The remaining notes are on the crystal's structure and ground state.", "The magnetic order is undecided, since the lowest states are too close to rank with confidence."]}, "run_times": {"this_property": ["r²SCAN single point with electric field gradients, 2 runs (16 atoms, spin-polarised): 15 s (392 k-points) and 47 s (726 k-points) on 16 vCPUs (AMD EPYC)."]}}